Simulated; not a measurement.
{"formula": "TiGe2O6", "space_group": "C2/c", "property": "elastic stiffness", "method": {"name": "r²SCAN, from the stresses under strains of about 1% with the atoms relaxed, at 0 K", "program": "dft", "known_error": "In our tests of r²SCAN on semiconductors and insulators without moments, the bulk modulus was typically 6% from the measured one (167 crystals), and the shear modulus 4%, mostly too high (57)."}, "notes": ["The constants are the independent ones, in Voigt's notation, with x along a and y in the plane of a and b.", "The first three moduli are a polycrystal's, as Hill's means of Reuss's and Voigt's bounds, and they give the sound speeds and the Debye temperature. The hydrostatic bulk modulus is a single crystal's, in the limit of zero pressure. The minimum conductivity is Cahill's estimate of what vibrations alone would carry in the same solid fully disordered, at high temperature, and isn't the crystal's.", "An elastically stable crystal can still have unstable vibrations.", "The remaining notes are on the crystal's structure and ground state.", "In a wide-gap oxide of Ti, V, Nb, Ta, Mo or W, the gap in r²SCAN is typically 0 to 15% below the measured edge of absorption, by our tests."], "caution": "The crystal's structure or ground state is in some doubt; see the notes after the results.", "values": {"bulk_modulus_GPa": 95.5, "shear_modulus_GPa": 54.3, "young_modulus_GPa": 137, "poisson_ratio": 0.26, "elastically_stable": true, "elastic_constants_GPa": {"C11": 165, "C12": 64.8, "C13": 61.7, "C22": 156, "C23": 59.1, "C33": 168, "C44": 50.8, "C55": 57.9, "C66": 65.5, "C15": 13.6, "C25": -4.1, "C35": -1.6, "C46": -4.2}, "density_g_per_cm3": 4.15, "hydrostatic_bulk_modulus_GPa": 95.4, "bulk_modulus_bounds_GPa": [95.4, 95.6], "shear_modulus_bounds_GPa": [53.5, 55.1], "universal_anisotropy_index": 0.15, "bulk_over_shear_modulus": 1.76, "young_moduli_along_x_y_z_GPa": [124, 121, 136], "linear_compressibilities_along_x_y_z_per_TPa": [3.38, 3.72, 3.39], "longitudinal_sound_speed_km_per_s": 6.36, "transverse_sound_speed_km_per_s": 3.62, "mean_sound_speed_km_per_s": 4.02, "debye_temperature_K": 511, "minimum_lattice_thermal_conductivity_W_per_m_K": 1.4}, "structure": {"cell": {"a": 9.969, "b": 8.89, "c": 5.554, "beta": 109.84}, "sites": [["Ti", "4e", 0, 0.1019, 0.25], ["Ge", "8f", 0.2049, 0.4139, 0.2572], ["O", "8f", 0.1075, 0.0681, 0.6251], ["O", "8f", 0.1346, 0.5232, 0.4444], ["O", "8f", 0.1418, 0.23, 0.2448]], "relaxed_in": "r²SCAN", "starting_structure": "a calculated one from the Materials Project"}, "ground_state": {"method": "r²SCAN", "program": "dft", "energy_above_hull_meV_per_atom": 51, "magnetic_order": "none"}, "notes_on_the_results": {"notes": ["The remaining notes are on the crystal's structure and ground state.", "The crystal's relaxation moved far from the starting structure."]}, "run_times": {"this_property": ["r²SCAN relaxation in a fixed cell for the elastic constants, 6 runs (18 atoms, 90 k-points): from 12 s (2 steps) to 1.7 min (6 steps) on 4 vCPUs, summing to 4.9 min.", "r²SCAN relaxation in a fixed cell for the elastic constants, 2 runs (18 atoms, 90 k-points, 6 steps): 4 s each on one H100 GPU.", "r²SCAN relaxation in a fixed cell for the elastic constants (18 atoms, 90 k-points, 6 steps): 24 s on 16 vCPUs (AMD EPYC).", "Together these used 26 vCPU-minutes and 8 s of an H100."]}}